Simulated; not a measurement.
{"formula": "Zr3GaO", "space_group": "Cmcm", "property": "surface energy and work function", "of": {"face": "(0 0 1)", "terminations": ["ZrGa, with Zr at 1.74 Å beneath it as cut", "Zr, with O at 0.44 Å beneath it as cut"]}, "method": {"name": "r²SCAN on a slab", "program": "dft", "known_error": "In our r²SCAN tests, work functions were 0.2 eV too low on average and up to 0.7 (37 faces of 16 crystals), and five elements' mean surface energies within 21% of measurement; compounds' are untested."}, "notes": ["The surface stress is rough: in our test on one face of a metal, it went from 0.8 to 1.9 N/m with the mesh and the thickness.", "The cut breaks 25.7 Zr–Zr (3.23 to 3.48 Å), 15.4 Zr–Ga (2.81 to 2.91 Å) and 5.1 Zr–O (2.26 Å) bonds per nm², for the two new faces together.", "The slab's two sides differ, so its energy and stress are their means, and any pair of numbers is in the order of the terminations.", "The slab is bare and stoichiometric. A learned potential (PET-OMat) chose its cut and starting positions, from which r²SCAN relaxed it, with its middle held. A reconstruction may have been missed, and no other thickness was tried."], "values": {"mean_surface_energy_J_per_m2": 2.02, "work_function_eV": [3.92, 3.38], "mean_tensile_surface_stress_averaged_over_directions_N_per_m": 3.2, "outer_atoms_move_out_from_slab_middle_A": [{"Zr": -0.09, "Ga": 0.13}, {"Zr": -0.13}]}, "structure": {"cell": {"a": 3.482, "b": 11.176, "c": 8.711}, "sites": [["Zr", "4c", 0, 0.0546, 0.25], ["Zr", "8f", 0, 0.368, 0.0502], ["Ga", "4c", 0, 0.7471, 0.25], ["O", "4a", 0, 0, 0]], "relaxed_in": "r²SCAN", "starting_structure": "a calculated one from the Alexandria database", "slab": {"atoms": 20, "thickness_A": 17.4, "surface_cell": {"a": 3.48, "b": 5.85, "gamma": 72.7}}}, "ground_state": {"method": "r²SCAN", "program": "dft", "energy_above_hull_meV_per_atom": 0, "magnetic_order": "none"}, "run_times": {"this_property": ["The learned potential PET-OMat, first guess at the structure, which DFT may not use (10 atoms): 7 s on 4 vCPUs (Intel Xeon).", "The learned potential PET-OMat, screening and relaxations of candidate slabs, 3 runs (at most 112 atoms): from 27 s (1 face) to 3.5 min (13 faces) on 16 vCPUs (AMD EPYC), summing to 4.6 min.", "r²SCAN relaxation in a fixed cell, 2 runs (cell with vacuum): 53 s (50 atoms, 25 k-points, 7 steps) and 2.0 min (20 atoms, 121 k-points, 5 steps) on 16 vCPUs.", "r²SCAN single point (50 atoms, 56 k-points, cell with vacuum): 51 s on 16 vCPUs (AMD EPYC).", "r²SCAN single point, 3 runs: from 55 s (10 atoms, 1,456 k-points) to 5.8 min (20 atoms, 256 k-points, cell with vacuum) on 4 vCPUs (Intel Xeon), summing to 7.8 min.", "r²SCAN relaxation in a fixed cell (70 atoms, 20 k-points, cell with vacuum, 7 steps): 91 s on 16 vCPUs (AMD EPYC).", "r²SCAN single point, 2 runs: 54 s (70 atoms, 35 k-points, cell with vacuum) and 54 s (10 atoms, 1,330 k-points) on 16 vCPUs (AMD EPYC).", "Together these used 3.6 vCPU-hours.", "These runs were for 3 cuts of its faces together."]}}